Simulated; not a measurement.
{"material": "amorphous Zr₅₁Bi₄₉ oxide", "nominal_atomic_percent": {"Bi": 17.79, "O": 63.7, "Zr": 18.51}, "how_its_cells_were_made": "The learned potential PET-MAD-S 1.6 cooled 6 melts of about 101 atoms (starting temperature 4000 to 4400 K) at 87 to 97 K/ps, with its pressure corrected to DFT's, to 45% of their starting temperature, and then to 300 K in a few ps. VASP, in r²SCAN+rVV10 without spin, then relaxed each glass's atoms and volume at 0 K. Springs kept the hot anions from pairing. So fast a quench leaves more disorder than a real glass has, and the composition may really crystallise or unmix.", "cells": 6, "density": {"method": "The volume that VASP's r²SCAN+rVV10 gave after the learned potential's quench.", "known_error": "It was 4% from the measured density (root mean square) in 45 oxide glasses and dense films.", "g_per_cm3": 6.93}, "thermal_conductivity": {"method": "Calculated by the harmonic theory of Allen and Feldman, in r²SCAN+rVV10 without spin, by our plane-wave PAW DFT code. That relaxed each cell's atoms again at its volume, to 0.003 eV/Å, and found its force constants by perturbation theory, at 500 eV and Γ. They were interpolated to 4×4×4 wavevectors, with the long-ranged forces of the Born charges. A mode's diffusivity sums its couplings to the others by the heat flux, and we gave that sum's delta function a Gaussian's standard deviation of 0.92 to 0.96 meV, which is four spacings of the lower half of the modes. The modes have Bose–Einstein statistics, and the structure is frozen at every temperature. Anharmonicity, the long free paths of sound waves, any electrons' heat and a film's interfaces are left out.", "known_error": "It usually reads low, and it failed its check on films. For about 55 bulk oxide glasses at room temperature, it gave a median 0.8 of the measured value, and 0.65 to 1.1 for eight in ten. About a quarter of those were measured as diffusivities, which we multiplied by our own heat capacities. For 19 oxide and nitride films the median was 0.8 too, but that range was 0.5 to 1.6, and it predicted the changes between one laboratory's films no better than assuming none. In–Zn and In–Ga–Zn oxides read 0.45 to 0.75, and no oxide of Hf or Zr could be checked. Other temperatures are nearly unchecked, and the cold values can be much lower still, as Si₃N₄'s was at 100 K.", "numerical_tests": "In tests on three to fourteen oxide cells each, other k-points, a higher cutoff or HSE06 moved the value at 300 K by under 2%. Twice the atoms moved Al₂O₃'s by 2%, and SiO₂'s by −1 ± 8%. VASP's force constants, with our own sum, agreed within 3% in two cells.", "cautions": ["Some of these results are doubtful; see the notes after them."], "at_300_k_w_per_m_k": 0.654, "its_standard_error_over_the_cells": 0.01, "by_cell_at_300_k_w_per_m_k": {"1": 0.64, "2": 0.68, "3": 0.668, "4": 0.663, "5": 0.596, "6": 0.68}, "thermal_diffusivity_at_300_k_mm2_per_s": 0.303, "by_temperature_w_per_m_k": {"100 K": 0.326, "150 K": 0.453, "200 K": 0.546, "250 K": 0.61, "300 K": 0.654, "400 K": 0.708, "500 K": 0.737, "600 K": 0.755}, "notes_on_the_results": {"cautions": ["In cell 6, some interpolated modes away from Γ are imaginary, and are left out."]}}, "minimum_thermal_conductivity": {"method": "Cahill and Pohl's formula, for comparison, with the speeds of sound from Voigt's averages of VASP's r²SCAN+rVV10 elastic constants. For those a learned potential proposed how the ions follow a strain.", "known_error": "For about 75 oxides and nitrides, the value at 300 K was a median 1.0 times the measured one, and 0.7 to 1.6 for eight in ten. Such cells' Young's moduli average about a fifth under the measured ones, so the speeds are probably a tenth low.", "longitudinal_and_transverse_speeds_km_per_s": [3.77, 2.09], "at_300_k_w_per_m_k": 0.67, "at_high_temperature_w_per_m_k": 0.71}, "thermodynamics": {"method": "Our harmonic sums over the same r²SCAN+rVV10 modes of our DFT code, at constant volume.", "known_error": "They weren't checked against measurements. They leave out anharmonicity, expansion, the glass transition and the configurational entropy.", "heat_capacity_j_per_g_k": {"100 K": 0.147, "150 K": 0.21, "200 K": 0.256, "250 K": 0.289, "300 K": 0.312, "400 K": 0.34, "500 K": 0.355, "600 K": 0.365}, "vibrational_entropy_at_300_k_j_per_k_and_mole_of_atoms": 23.9, "zero_point_energy_mev_per_atom": 58.4}, "vibrations": {"method": "Our sums over the same harmonic r²SCAN+rVV10 modes and Allen–Feldman diffusivities of our DFT code, with the cells pooled. A participation ratio is 1 where all atoms share a mode's energy equally.", "known_error": "They weren't checked against measurements. In four cells of various glasses, VASP's wavenumbers agreed within about 5 cm⁻¹ (root mean square). So small a cell describes the lowest band poorly, and overstates a localised mode's participation ratio.", "columns": ["per cent of the modes", "their mean diffusivity in mm²/s", "per cent of the conductivity at 300 K", "their mean participation ratio at Γ", "per cent of the infrared intensity at Γ, by the Born charges of every cell"], "by_wavenumber_per_cm": {"0 to 50": [4.4, 0.499, 9.0, 0.16, 0.5], "50 to 100": [11.6, 0.301, 14.2, 0.2, 1.8], "100 to 150": [9.3, 0.279, 10.3, 0.32, 3.3], "150 to 200": [9.3, 0.301, 10.8, 0.38, 5.6], "200 to 250": [9.1, 0.303, 10.4, 0.37, 8.3], "250 to 300": [8.1, 0.3, 8.7, 0.37, 12.0], "300 to 350": [7.3, 0.303, 7.4, 0.36, 12.3], "350 to 400": [7.3, 0.29, 6.7, 0.33, 14.8], "400 to 450": [7.6, 0.294, 6.6, 0.31, 12.6], "450 to 500": [6.6, 0.288, 5.1, 0.29, 10.9], "500 to 550": [5.6, 0.282, 3.9, 0.28, 7.1], "550 to 600": [4.4, 0.299, 3.0, 0.27, 4.5], "600 to 650": [3.3, 0.303, 2.0, 0.23, 2.6], "650 to 700": [3.0, 0.246, 1.3, 0.21, 1.6], "700 to 750": [2.2, 0.136, 0.5, 0.13, 1.3], "750 to 800": [0.6, 0.054, 0.0, 0.06, 0.5], "800 to 850": [0.4, 0.02, 0.0, 0.05, 0.3]}}, "dielectric_response": {"method": "Perturbation theory in r²SCAN+rVV10 by our DFT code, on a shifted 2×2×2 mesh, with the ions' part from the harmonic modes at Γ. One soft mode can dominate that part in a cell, so these are medians over every cell.", "known_error": "These weren't themselves checked against measurements. In 356 oxide cells both constants were a median 2% above those of a method in VASP, whose static constant erred by about 25% against measured oxides. That one was 1.6 to 1.8 times too high for five of nine films with much La or Zr, and only 0.4 to 0.6 of the four highest measured constants, those of Nb₂O₅, SrTa₂O₆, LaLuO₃ and a bismuth borate.", "electronic_dielectric_constant": 4.88, "static_dielectric_constant": 28.0, "mean_born_charges_e": {"Bi": 4.05, "O": -2.63, "Zr": 5.19}}, "run_times": ["r²SCAN+rVV10 relaxation, perturbation theory with a field and Allen–Feldman sums in our DFT code, 6 runs (99 to 102 atoms): 655 to 876 s each on 16 vCPUs (AMD EPYC)."]}